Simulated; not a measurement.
{"formula": "AcRhPuO6", "space_group": "P312", "property": "relaxed structure and formation energy", "method": {"name": "r²SCAN+U (U = 1 eV on Pu)", "program": "dft", "known_error": "On 18 oxides and halides of Np and Pu in our tests, each left out of the fit of its elements' energies, it missed measured formation enthalpies by 0.04 eV per atom on average, but, partly against estimated enthalpies, it put some halides 0.05 to 0.27 too low."}, "notes": ["A learned potential took the relaxation's first steps, and DFT finished it. No distortion of lower symmetry was looked for, except any that an order of spins or orbitals brings, so the crystal may be unstable against one.", "The values with spin–orbit coupling rest on a further run, with no atom moved and the spins started along c. All the others leave it out.", "The hull is built from a list of measured and predicted phases of these elements, in the same method. Most of those were relaxed by a learned potential and then loosely by DFT, which in a few left the potential's cell as it was.", "The energies of the metals with a U, and of O₂, F₂ and Cl₂, each have a shift that is fitted to measured formation enthalpies.", "The density takes Pu's mass number as 244.", "The formation energy is relative to fcc Rh, fcc Ac, Pu's fitted energy and O₂'s fitted energy.", "Our list of phases has no other structure of this formula, so none was compared.", "The moments on plutonium are the spins alone, without the orbital moment, which opposes the spin and is usually as large or larger. The real moments on plutonium, and their order, may be quite different, or they may vanish.", "Actinium and plutonium have no stable isotopes, so this crystal is radioactive.", "The formation energy isn't corrected for spin–orbit coupling.", "In our tests on NpO₂ and PuO₂, the gap in r²SCAN+U was 0.9 to 1.4 eV too narrow (against the measured gaps in McCleskey et al., J. Appl. Phys. 113, 013515, 2013).", "With spin–orbit coupling a gap in r²SCAN+U is usually too narrow, so it needn't be nearer the real one than the gap without.", "r²SCAN+U can choose the wrong magnetic order, or give one to a crystal that really has none."], "caution": "Some of these results are doubtful; see the notes after them.", "structure": {"cell": {"a": 5.293, "c": 5.616}, "sites": [["Rh", "1a", 0, 0, 0], ["Ac", "1d", "1/3", "2/3", 0.5], ["Pu", "1e", "2/3", "1/3", 0], ["O", "6l", 0.3219, 0.021, 0.7917]], "relaxed_in": "r²SCAN+U (U = 1 eV on Pu)", "before_relaxation": {"source": "a calculated one from the Alexandria database", "space_group": "P312", "cell": {"a": 5.336, "c": 5.618}, "sites": [["Rh", "1a", 0, 0, 0], ["Ac", "1d", "1/3", "2/3", 0.5], ["Pu", "1e", "2/3", "1/3", 0], ["O", "6l", 0.3265, 0.0219, 0.7908]]}}, "values": {"formation_energy_eV_per_atom": -2.546, "energy_above_hull_meV_per_atom": 114, "band_gap_eV": 0.66, "gap_is_direct": false, "least_direct_gap_eV": 0.7, "density_g_per_cm3": 8.17, "volume_Å3_per_atom": 15.14, "magnetic_order": "ferromagnetic", "kind_of_order_is_decided_in_this_method": false, "net_moment_μB_per_formula_unit": 2.0, "band_gap_with_spin_orbit_eV": 0.5, "dimensions_of_bonding": 3, "is_polar": false, "nearest_neighbours_Å": {"Rh–O": 2.02, "Pu–O": 2.1, "Ac–O": 2.51}, "neighbours": {"Rh": "6 O at 2.02 Å [RhO₆ octahedron, angles 86 to 94°]", "Ac": "6 O at 2.51 Å [AcO₆ octahedron, angles 82 to 100°]", "Pu": "6 O at 2.10 Å [PuO₆ octahedron, angles 82 to 94°]", "O": "1 Rh at 2.02 Å, 1 Pu at 2.10 Å and 1 Ac at 2.51 Å"}, "shortest_distances_of_other_pairs_Å": {"Rh–Pu": 3.06}, "lowest_mixture_of_other_formulas": [{"formula": "Ac4Rh6O19", "space_group": "I23", "share_of_atoms": 0.537, "formation_energy_eV_per_atom": -2.034, "structure_is_from": "Alexandria"}, {"formula": "PuO2", "space_group": "Fm-3m", "share_of_atoms": 0.222, "formation_energy_eV_per_atom": -3.613, "structure_is_from": "the Materials Project"}, {"formula": "AcPuO4", "space_group": "C2/c", "share_of_atoms": 0.222, "formation_energy_eV_per_atom": -3.441, "structure_is_from": "our own calculations"}, {"formula": "O2", "share_of_atoms": 0.018}], "energy_above_that_mixture_meV_per_atom": 114}, "notes_on_the_results": {"notes": ["Another state ties with parallel spins, which are shown by convention.", "Through its 6 O, Rh shares edges with 3 Pu, and corners with 6 Ac. Through its 6 O, Ac shares corners with 6 Rh and 6 Pu. Through its 6 O, Pu shares edges with 3 Rh, and corners with 6 Ac.", "The magnetic order is undecided, since the lowest states are too close to rank with confidence.", "The gap depends on the order: in r²SCAN+U and on the same k-points, another state, with opposed spins and no net moment, has a gap that is 0.11 eV wider.", "Occupations of the f shells' natural orbitals, out of 1 for each spin, with U = 1 eV on Pu: Pu, majority 0.99 × 2, 0.58 × 2, 0.31, 0.19 × 2 and minority 0.23 × 3, 0.11 × 2, 0.08, 0.01. These 5f orbitals are found without spin–orbit coupling, which would mix them, so the real states are combinations of them.", "The electrons with a U may settle in several states, and this is the lowest that a search found in this cell.", "The band gap is indirect, from A to a point near k = (0.47, 0.05, 0.26). Both edges of the gap belong to the majority spin. The least direct gap within one spin lies at a point near k = (0.33, 0.33, 0.09). Here k is in the reciprocal axes of the conventional cell.", "Spin–orbit coupling changes the gap by at most a third, and on average narrows the direct gaps by under a third of the least one, so the bands are taken not to be inverted by it."]}, "run_times": {"relaxation_and_ground_state": ["The learned potential PET-OMat, first guess at the structure, which DFT may not use (9 atoms): 7 s on 4 vCPUs (Intel Xeon).", "r²SCAN+U single point, 16 runs: from 24 s (9 atoms, 4×4×4 k-mesh, spin-polarised, light settings) to 2.3 min (9 atoms, 81 k-points, spin-polarised) on 4 vCPUs, summing to 14 min.", "r²SCAN+U single point, 6 runs (spin-polarised): from 16 s (18 atoms, 96 k-points, light settings) to 2.6 min (36 atoms, 48 k-points, light settings) on 16 vCPUs, summing to 5.2 min.", "r²SCAN+U search for the lowest filling of the orbitals, 2 runs (9 atoms, 3×3×3 k-mesh, spin-polarised, light settings): 14 to 19 s each on 4 vCPUs.", "r²SCAN+U relaxation (9 atoms, 150 k-points, spin-polarised, 6 steps): 33 s on 16 vCPUs (AMD EPYC).", "r²SCAN+U single point with band energies (9 atoms, 392 k-points, bands at 119 k-points, spin-polarised): 43 s on 16 vCPUs (AMD EPYC).", "r²SCAN+U single point with band energies, 3 runs (9 atoms, spin-polarised): from 59 s (5×5×5 k-mesh, bands at 16 k-points) to 2.2 min (392 k-points, bands at 33 k-points) on 4 vCPUs (Intel Xeon), summing to 4.9 min.", "r²SCAN+U+SOC single point with band energies, 2 runs (9 atoms, 5×5×5 k-mesh): 51 s (bands at 16 k-points) and 4.9 min (with a search for the band edges over many further k-points) on 16 vCPUs.", "Together these used 4.6 vCPU-hours."]}}